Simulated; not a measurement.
{"formula": "Cd(OH)2", "space_group": "P-3m1", "property": "refractive index and optical absorption", "method": {"name": "r²SCAN+rVV10 by independent particles, moved to HSE06's gap, without excitons, local fields, phonons or spin–orbit coupling", "program": "dft", "known_error": "In our tests on 54 crystals with direct gaps over 1.2 eV, it missed the refractive index measured below the gap by 3% on average, while Abbe numbers were about a quarter too high, and absorption near the edge was often only half the measured."}, "notes": ["Local fields would lower the index and the absorption most for light polarised perpendicular to its layers. In our tests on four layered semiconductors, that index less the one within the layers was 0.2 to 0.6 too high, so a large birefringence may be half the real one, and a small one many times too small or of the wrong sign.", "The onsets share the error of HSE06's gap. In our tests on 31 oxides and halides of Zn, Cd, Ga, In, Ge, Sn or Sb, HSE06's gap was nearly always narrower than the measured one, by 0.55 eV on average.", "The remaining notes are on the crystal's structure and ground state.", "The gap of an oxide of Zn, Cd, In or tetravalent Sn in r²SCAN+rVV10 is often half the real one."], "values": {"refractive_index_at_long_wavelengths": 1.75, "electronic_permittivity": 3.07, "refractive_index_at_589_nm": 1.78, "refractive_index_at_589_nm_by_polarisation": {"across c": 1.82, "along c": 1.71}, "birefringence_at_long_wavelengths": 0.083, "birefringence_at_589_nm": 0.104, "abbe_number": 35, "onset_of_direct_absorption_at_1_per_μm_eV": 4.0, "onset_above_band_gap_eV": 0.57, "onset_of_direct_absorption_at_10_per_μm_eV": 4.85, "direct_absorption_at_589_nm_per_μm": 0, "efficiency_of_an_ideal_solar_cell_0.5_μm_thick_by_direct_absorption_percent": 0.0}, "measured": ["Measured: refractive index 1.7 (at 589 nm, along c).", "Measured: refractive index 1.802 (at 589 nm, in the basal plane).", "Measured: refractive index 1.7 (at 589 nm, least principal value)."], "structure": {"cell": {"a": 3.502, "c": 4.568}, "sites": [["Cd", "1a", 0, 0, 0], ["O", "2d", "1/3", "2/3", 0.2418], ["H", "2d", "1/3", "2/3", 0.4532]], "relaxed_in": "r²SCAN+rVV10", "starting_structure": "a calculated one from the Materials Project"}, "ground_state": {"method": "r²SCAN+rVV10", "program": "dft", "energy_above_hull_meV_per_atom": 0, "magnetic_order": "none"}, "notes_on_the_results": {"notes": ["Every transition is moved up by 1.23 eV, which makes the least direct gap 3.85 eV, as in HSE06. The band gap in HSE06 is 3.43 eV, and without phonons nothing is absorbed between the two.", "The transition across r²SCAN+rVV10's least direct gap, at Γ, is forbidden or nearly so: its Kane energy 2|p|²/m is under 0.01 eV. The first transition at that point whose mean Kane energy is 1 eV or more lies 0.74 eV higher.", "Some polarisation reaches 1 per μm at 3.96 eV, and at 5.11 eV all of them do, a spread of 1.15 eV. By axis, it is first reached at 3.96 eV across c and 5.11 eV along c.", "Up to 11 eV, the mean ε₂, smoothed, has a peak of 2.7 at 9.8 eV."]}, "run_times": {"this_property": ["HSE06 single point with band energies (5 atoms, 240 k-points, bands at 1 k-point): 8 s on 16 vCPUs (AMD EPYC).", "r²SCAN+rVV10 single point with independent-particle optics, 2 runs (5 atoms, 384 k-points): 4 s (1 k-point for the optics, 8 empty bands) and 21 s (13 empty bands) on 4 vCPUs (AMD EPYC).", "Together these used 3.8 vCPU-minutes."]}}